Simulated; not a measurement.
{"formula": "NaTcO(PO4)", "space_group": "C2/c", "property": "refractive index and optical absorption", "method": {"name": "r²SCAN by independent particles, moved to HSE06's gap, without excitons, local fields, phonons or spin–orbit coupling", "program": "dft", "known_error": "We have no test on magnets, and in our tests on 54 other crystals with direct gaps over 1.2 eV, it missed the refractive index measured below the gap by 3% on average."}, "notes": ["The onsets share the error of HSE06's gap. In our one test on a magnet of a 4d or 5d metal HSE06's gap was about 2 eV wider than the measured one, and in 44 magnetic insulators of 3d metals it missed by 0.7 eV on average.", "The remaining notes are on the crystal's structure and ground state.", "r²SCAN can choose the wrong magnetic order, or give one to a crystal that really has none."], "caution": "Some of these results are doubtful; see the notes after them.", "structure": {"cell": {"a": 6.649, "b": 8.542, "c": 7.2, "beta": 115.46}, "sites": [["Na", "4e", 0, 0.3309, 0.25], ["Tc", "4a", 0, 0, 0], ["P", "4e", 0, 0.682, 0.25], ["O", "4e", 0, 0.0698, 0.25], ["O", "8f", 0.1019, 0.2166, 0.6339], ["O", "8f", 0.1776, 0.427, 0.9051]], "relaxed_in": "r²SCAN", "starting_structure": "a calculated one from the Alexandria database"}, "values": {"refractive_index_at_long_wavelengths": 2.11, "electronic_permittivity": 4.46, "refractive_index_at_589_nm": 2.29, "refractive_index_at_589_nm_by_polarisation": {"perpendicular to the bc plane": 1.91, "along b": 1.94, "along c": 2.88}, "birefringence_at_long_wavelengths": 0.681, "birefringence_at_589_nm": 0.979, "abbe_number": null, "onset_of_direct_absorption_at_1_per_μm_eV": 2.62, "onset_above_band_gap_eV": 0.05, "onset_of_direct_absorption_at_10_per_μm_eV": 3.24, "direct_absorption_at_589_nm_per_μm": 0, "efficiency_of_an_ideal_solar_cell_0.5_μm_thick_by_direct_absorption_percent": 8.8}, "ground_state": {"method": "r²SCAN", "program": "dft", "energy_above_hull_meV_per_atom": 0, "magnetic_order": "antiferromagnetic"}, "notes_on_the_results": {"notes": ["Every transition is moved up by 1.34 eV, which makes the least direct gap 2.62 eV, as in HSE06. The band gap in HSE06 is 2.58 eV, and without phonons nothing is absorbed between the two.", "The transition across r²SCAN's least direct gap is weak: its Kane energy 2|p|²/m is 0.05 eV, as a mean over polarisations. That is summed over the 2 transitions within about 0.03 eV of the lowest. The first transition at that point whose mean Kane energy is 1 eV or more lies 0.67 eV higher.", "Some polarisation reaches 1 per μm at 2.62 eV, and at 2.83 eV all of them do, a spread of 0.21 eV. The first polarisation lies at 6° from c and the last along b, 90° apart.", "Up to 10 eV, the mean ε₂, smoothed by 0.1 eV, has peaks of 0.82 at 2.7 eV, 8.7 at 3.5 eV, 4.0 at 5.9 eV and 2.6 at 8.3 eV.", "The mean index rises by 0.2513 from 656 to 486 nm, for an Abbe number of 5.1, which doesn't count, since the crystal absorbs at or near those wavelengths.", "Sunlight (AM1.5G) offers 5.3 mA/cm² above the band gap of 2.58 eV, of which a film 500 nm thick on a mirror, with no reflection at its front, absorbs 4.2. With only the radiative loss of a perfect absorber with that gap, a film's efficiency would be 8.8%. That is as uncertain as the absorption near the edge.", "The shift exceeds the gap that it corrects, so the strength of the absorption near the edge is uncertain. Where that absorption is strong, the index is uncertain too, even at long wavelengths. In a magnet one shift for all transitions is crude, and those within an ion's own shell, which colour many such crystals, are missing.", "The remaining notes are on the crystal's structure and ground state.", "Without a U, the gap in r²SCAN of a compound with moments on an open d shell can be several times too narrow."]}, "run_times": {"this_property": ["HSE06 single point with band energies (32 atoms, 24 k-points, bands at 6 k-points, spin-polarised): 86 s on 16 vCPUs (Intel Xeon).", "r²SCAN single point with independent-particle optics (32 atoms, 120 k-points, 60-point k-mesh for the optics, 223 bands, k·p interpolation between the k-points, spin-polarised): 2.6 min on 16 vCPUs (Intel Xeon).", "r²SCAN single point with independent-particle optics (32 atoms, 120 k-points, 1 k-point for the optics, 60 empty bands, spin-polarised): 53 s on 16 vCPUs (Intel Xeon).", "Together these used 78 vCPU-minutes."]}}